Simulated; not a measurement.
{"formula": "Be2SnGeP4", "space_group": "I-4", "property": "point defect", "of": {"defect": "Sb on Sn's site"}, "method": {"name": "r²SCAN supercell at one k-point, searched from several starting structures in PBEsol, corrected for its size, and set against HSE06's band edges", "program": "VASP 6.6.1, with our DFT code for the band edges and the permittivity, and pydefect 0.10.1 for the correction"}, "notes": ["Charges from +1 to −1 were calculated, in a supercell of 48 atoms whose images lie 9.9 Å apart. There, at one mean-value k-point, away from Γ, VASP relaxed nine defect structures with PBEsol, and then, with r²SCAN, the best at each charge that the defect held. A relaxation stops, often at its first step in the second functional, once it is predicted to gain under 4 meV more in the first or 8 meV in the second, and that gain is counted. One that runs out of steps may have up to 50 meV left. The size correction (after Kumagai and Oba) uses a static permittivity of 11.3 to 11.4 by axis.", "Only the nearest neighbours are listed, so longer bonds may be left out.", "The remaining notes are on the crystal's structure and ground state.", "The gap in r²SCAN is typically 20 to 30% too narrow, by our tests."], "caution": "Some of these results are doubtful; see the notes after them.", "values": {"host_band_gap_eV": 1.63, "stable_charges": [1, 0], "further_charges_may_be_stable": true, "transition_levels": [{"charges": "+1/0", "above_valence_band_eV": 1.28, "below_conduction_band_eV": 0.35}], "formation_energy_with_fermi_level_at_valence_band_top_eV": {"+1": 0.29, "0": 1.57}, "formation_energy_with_fermi_level_in_mid_gap_eV": 1.11, "growth_for_these_energies": {"favours_the_defect": "most", "chemical_potentials_from_elements_at_0_K_eV": {"Sb": -0.04, "Sn": 0.0}, "in_equilibrium_with": ["the phases into which the crystal would decompose, in its place", "elemental Sn", "solid SnSb (structure by analogy)"]}, "unpaired_electrons": {"+1": 0, "0": 1}}, "structure": {"cell": {"a": 5.298, "c": 10.646}, "sites": [["Be", "2a", 0, 0, 0], ["Be", "2c", 0, 0.5, 0.25], ["Sn", "2b", 0, 0, 0.5], ["Ge", "2d", 0, 0.5, 0.75], ["P", "8g", 0.2121, 0.235, 0.1302]], "relaxed_in": "r²SCAN", "starting_structure": "a calculated one from the Open Quantum Materials Database"}, "ground_state": {"method": "r²SCAN", "program": "our DFT code", "energy_above_hull_meV_per_atom": 15, "magnetic_order": "none"}, "notes_on_the_results": {"notes": ["Aligned by the mean electrostatic potential, HSE06's valence-band top lies 0.29 eV below r²SCAN's, and its conduction-band bottom 0.16 eV above r²SCAN's, whose gap is 1.18 eV with the supercell's settings. These values leave out spin–orbit coupling, which narrows the ground state's gap by 0.03 eV. Unless it is said below, a deep level stays put while those edges move, so its depth changes by that edge's shift.", "At a charge of 0 the electron has a wide orbital made of the band's own states, so that electron's energy is counted from the conduction-band bottom, and moves with it from r²SCAN to HSE06.", "At a charge of +1, it has 4 P at 2.49 Å, where Sn had 4 P at 2.49 Å. At a charge of 0, with one unpaired electron and 52% of the atoms' spin on one Sb and four P, it has 4 P at 2.53 Å, where Sn had 4 P at 2.49 Å.", "These energies put the crystal 15 meV per atom above its competing phases of other formulas, which is within the functional's error, so it is taken as level with them, which narrows the chemical potentials' range or fixes them.", "The following capture's numbers are only for information, and aren't settled, since a carrier has a wide orbital, which so small a cell confines. At a charge of 0 the defect can capture a hole from the valence-band top, which frees 1.28 eV. The atoms then move, by 0.7 amu^½ Å in mass-weighted distance, and give 0.08 eV to phonons, so the emission peaks at 1.20 eV. Of that relaxation, 0.02 eV is the correction for the cell's size, mostly for the ions' polarisation beyond it. The motion and its forces are only those within the cell. They relax too little within the cell for the phonons' energy to be told from noise, but by a classical estimate the band is 0.15 eV wide at half its height at 300 K. As it came, that energy is 41 meV, for a Huang–Rhys factor of 1.9, which is only for information. The two states' parabolas cross 4.5 eV up, which is the classical barrier to capture without light. Any error in HSE06's gap passes into these energies.", "At a charge of −1 the extra electrons spread widely from each of the search's usual starting structures that settled in PBEsol, whose conduction band lies too low. So three distorted starting structures were relaxed again at a k-point where that band lies 0.57 eV higher. None gave a settled structure with those electrons localised in the gap. A DX centre isn't ruled out.", "These further numbers aren't settled. A state at a charge of −1 isn't counted, since a carrier is too loosely held for this method to be trusted on its energy. If it is counted, then by r²SCAN's own states, at +1, 0 and −1, (0/−1) lies 0.08 eV below the conduction-band bottom. A carrier in a wide orbital is counted from its band edge there, and moves with it from r²SCAN to HSE06. The energy of so spread an electron depends on the cell. At its one k-point, the perfect crystal's lowest empty level lies 0.10 eV above the conduction-band bottom."], "on_the_method": {"known_error": "Twenty donors' levels were 0.15 eV from measured ones on average, but the seven deeper than 0.1 eV were 0.4 off and the worst 1.4; formation energies were 0.5 eV off for Schottky and Frenkel pairs, nearly all in halides, and a like calculation of neutral oxygen vacancies was 0.8 eV off."}}, "run_times": {"this_property": ["Our DFT code, r²SCAN single point (8 atoms, 75 k-points): 8 s on 4 vCPUs (Intel Xeon Platinum 8259CL).", "Our DFT code, HSE06 single point with band energies, 2 runs (8 atoms, 5×5×5 k-mesh): 53 s (bands at 1 k-point) and 65 s (bands at 3 k-points) on 16 vCPUs (Intel Xeon).", "Our DFT code, r²SCAN single point with band energies (8 atoms, 128 k-points, bands at 4 k-points): 6 s on 4 vCPUs (AMD EPYC).", "Our DFT code, r²SCAN DFPT Γ-point phonons, permittivity and Born charges with their ground state (8 atoms, 144 k-points, further k-points of its own for the field's response): 26 s on 16 vCPUs (AMD EPYC).", "pydefect, finite-size charge corrections, 11 runs: 2 to 3 s each on 4 vCPUs (AMD EPYC), summing to 24 s.", "Its runs, timed or not, include those on the perfect crystal, and any on an element, but not those behind its hull of competing phases."]}}